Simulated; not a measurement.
{"formula": "VCrMnIr", "space_group": "F-43m", "property": "Mössbauer parameters", "of": {"nucleus": "193Ir"}, "method": {"name": "r²SCAN", "program": "dft", "known_error": "In our tests its isomer shifts missed 7 measured ones by 0.12 mm/s on average, of a range of 2.5, but none was in an alloy."}, "notes": ["The parameters are for atoms at rest. They are calculated with harder PAW data than usual. Velocities are for the γ ray of 73 keV.", "The hyperfine field rests on the calculated magnetic order, leaves out its orbital and dipolar parts, which can be as large, and isn't given as a value. It has hardly been tested at this nucleus, and may be several times off.", "The isomer shift is against Ir metal, from the density at the nucleus by a straight line that is fitted to the measured shifts of 7 sites. So few sites make the known error itself unsure, and five of them are complex ions, which we calculated in salts of our own choice.", "The values leave out spin–orbit coupling.", "The remaining notes are on the crystal's structure and ground state.", "r²SCAN puts the magnetic metals Cr, Fe and Co too low in energy beside many of their compounds, so one that has been made can seem unstable, most of all where that element is among its competing phases.", "r²SCAN can give a metal moments that are too large, or that the real one lacks, and can choose the wrong order."], "values": {"sites": {"Ir": {"isomer_shift_mm_per_s": 1.33, "quadrupole_splitting_mm_per_s": 0, "contact_hyperfine_field_T": null}}}, "structure": {"cell": {"a": 6.018}, "sites": [["V", "4a", 0, 0, 0], ["Cr", "4c", 0.25, 0.25, 0.25], ["Mn", "4b", 0.5, 0.5, 0.5], ["Ir", "4d", 0.75, 0.75, 0.75]], "relaxed_in": "r²SCAN", "starting_structure": "a calculated one from the Alexandria database"}, "ground_state": {"method": "r²SCAN", "program": "dft", "energy_above_hull_meV_per_atom": 59, "magnetic_order": "ferrimagnetic"}, "notes_on_the_results": {"notes": ["At Ir the calculation gives a contact hyperfine field of −57.2 T, counted as positive along the crystal's net spin moment.", "By Löwdin's projections, Ir's d orbitals hold 8.03 electrons. These counts move charge from anions to cations, so they compare only between sites with like neighbours, and to about 0.03 electron."]}, "run_times": {"this_property": ["r²SCAN single point with electric field gradients (4 atoms, 26×26×26 k-mesh, spin-polarised, 800 eV cutoff): 2.3 min on 16 vCPUs (Intel Xeon).", "r²SCAN single point with electric field gradients (4 atoms, 19×19×19 k-mesh, spin-polarised, 800 eV cutoff): 5.8 min on 4 vCPUs (Intel Xeon).", "r²SCAN single point (4 atoms, 16×16×16 k-mesh, spin-polarised): 2.1 min on 4 vCPUs (Intel Xeon).", "Together these used 68 vCPU-minutes."]}}